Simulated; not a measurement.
{"formula": "Ba5CaMg4", "space_group": "P4/mmm", "property": "Bader charges", "method": {"name": "r²SCAN, with Bader's analysis of the density", "program": "our DFT code", "known_error": "In our tests on over 100 crystals, our DFT code's and VASP's mean charges of an element differed by 0.01 e in the median, and by about 0.3 e at most, in perchlorates, where our DFT code's match a calculation with all the electrons."}, "notes": ["Sites are numbered by element in the order of the structure's list, and are given only where an element's atoms differ by 0.05 e or more.", "A Bader charge is not an oxidation state: in a salt it's usually smaller, and in an alloy it also counts how the atoms share the space.", "Our own script averages the atoms' charges, and gives any maximum of the density on a bond between two like atoms of a non-metal or metalloid to those atoms.", "Electrons between the atoms, as in an electride, count as an atom's unless the density has a maximum there."], "values": {"mean_charges_e": {"Ba": 0.86, "Ca": -0.42, "Mg": -0.97}, "charges_of_unlike_sites_e": {"Ba1": 0.9, "Ba2": 0.92, "Ba3": 0.79, "Mg1": -0.91, "Mg2": -1.03}, "mean_basin_volumes_Å3": {"Ba": 38.3, "Ca": 60.6, "Mg": 48.4}}, "structure": {"cell": {"a": 4.362, "c": 23.426}, "sites": [["Ba", "1a", 0, 0, 0], ["Ba", "2g", 0, 0, 0.189], ["Ba", "2g", 0, 0, 0.3752], ["Ca", "1d", 0.5, 0.5, 0.5], ["Mg", "2h", 0.5, 0.5, 0.0935], ["Mg", "2h", 0.5, 0.5, 0.2837]], "relaxed_in": "r²SCAN", "starting_structure": "a calculated one from the Alexandria database"}, "ground_state": {"method": "r²SCAN", "program": "our DFT code", "energy_above_hull_meV_per_atom": 31, "magnetic_order": "none"}, "run_times": {"this_property": ["Our DFT code, r²SCAN single point with Bader charges (10 atoms, 256 k-points): 22 s on 4 vCPUs (AMD EPYC)."]}}